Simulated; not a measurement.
{"what": "the C 1s and Si 2p XPS lines at a defect", "defect": "a vacancy of Si", "place": "5.8 Å into the 4H-SiC from interface 1, the Si face, (0001), of 4H-SiC under SiO₂", "stack": "SiO₂ on the polar faces of 4H-SiC", "model": "The clean cell has 282 atoms and is 11.1 × 11.1 Å in the plane. It repeats 15 Å of 4H-SiC and 11 Å of amorphous SiO₂, with no vacuum. In the plane the 4H-SiC has r²SCAN's lattice constant (a = 3.078 Å). The film is one small, fully bonded network of about 2.2 g/cm³, which stands in for the glass. Interface 1 has 11 Si–O bonds to the film, with one C adatom on three Si. Interface 2 has eight C–Si and three C–O bonds to the film. The cell is one of 48 networks that were annealed by switching bonds under a model of springs, with eight H atoms on chosen sorts of site. The learned potential PET-MAD relaxed the lowest, and r²SCAN chose among eight for a low energy, a clean gap, a small field in the channel and a usual density. The cell was aged until 47 anneals and pushes with PET-MAD proposed nothing that r²SCAN put 0.01 eV lower. r²SCAN then relaxed its atoms and its period. A real interface has many local structures, and this is only one.", "method": "XPS binding energies by ΔSCF in VASP 6.6.1, with plane waves to 420 eV and PAW potentials, in the screened hybrid HSE06, the meta-GGA r²SCAN and the GGA PBEsol, each self-consistent. A binding energy is the total energy with one core electron taken from one atom, less the ground state's, with the atoms held. The valence electrons relax about the hole. The hole is spherical and has no spin, and the other core electrons are frozen, so there are no multiplets, spin–orbit splittings, satellites or widths. The structures were relaxed beforehand in our DFT code's HSE06. The runs have the one k-point (¼, ¼, ¼). The electron leaves the cell, and the hole's periodic images are removed by this study's own solution of Komsa and Pasquarello's model, with the layers' calculated optical permittivities. That leaves a lone hole at its nearest interface, with the thick layer on each side going on for ever, and with any layer of under 8.5 Å between them as it is. No layer has free carriers. The defect has the lowest form that a search found near its site, from starts that were built by rule or proposed by learned potentials. It's named as it was built, and its bonds show what it became. Only a few of the added and near atoms have a hole. Most near ones were picked for a bond to an added atom or for the largest change of their potential in our DFT code, so they aren't typical. Each charge has the spin that a search for lower electronic states found in our DFT code, and keeps it with the hole. Of the charges that stayed at the defect, those given are up to three that HSE06 has lowest as the Fermi level crosses the gap of 4H-SiC, with the one at its top, and the neutral one of a bare O vacancy. None under −4 was tried, and those over +4 only for some impurities and added protons. The defect's own images are removed by that model too, with static permittivities, and its cell is lined up with the clean stack at the far atoms. The PAW files are C, H, O and Si_GW. VASP's warning from BRMIX comes once, as a charged cell's run starts from neutral atoms' densities, and is harmless there. Where mixing didn't settle, a run went on by direct minimisation, and any error from FEXCP is that first try's.", "known_errors": "Against measurements, this study's HSE06 values (r²SCAN's at metals) were off on average by 0.32 eV (28.4%) in 55 shifts of atoms at interfaces or defects (with the right sign in 50 of the 51 of 0.3 eV or more), 0.33 eV (12.1%) in 16 shifts between layers (with the right sign in 16 of the 16 of 0.3 eV or more) and 0.42 eV (42% of a typical shift of 1 eV) in 38 lines counted from another element's or from a metal's Fermi level. Our marks are 25% with nine right signs in ten for each of the first two groups, and 0.5 eV for the third. By those, the first misses. Without GeO₂'s values, whose miss led us to change Ge's PAW file, the first group was 0.29 eV (26.6%) off, and the first misses. 49 more measured values have no calculated one. A measured peak's assignment to a bonding is itself often inferred, and some were measured on another shell, as Ga's and Ge's 3d. Of the shifts in the first two groups, Si's 36 were 0.20 eV (10.8%) off. As a test of the frozen core, HSE06's shifts between gas molecules were set against all-electron ΔSCF in PySCF: C 1s was, on average over 6 shifts, 0.09 eV (2%) off, mostly too large; Si 2p was, on average over 5 shifts, 0.26 eV (12%) too large. In r²SCAN, a cell of twice the area moved six shifts in three clean stacks by up to 0.04 eV (4% of a shift of 1 eV), and a 4 × 4 mesh of k-points by up to 0.01. A shift between two layers includes this model's interface dipole. Its error can only be judged from the band offsets, which have the functional's own error too. In our DFT code's HSE06 its barrier for holes from 4H-SiC into amorphous SiO₂, at its (0001) face, is 0.64 eV (23%) under the median of 4 laboratories' measurements, which span 1.1 eV. Over this study's defects the size checks average 0.02, 0.03 and 0.07 eV at charges 0, ±1 and ±2 (about 9, 3 and 6% of the initial-state changes), though far-reaching forms have none. At ±3 and ±4, where few have one, the correction for the defect's images averages 0.4 eV (25%). No higher charge has one, so those are the least sure. ", "notes": ["With the defect in charge +2, a neighbouring C has moved into the vacant site; C100 lies 2.4 Å from its own site in the clean stack; C100 has moved onto the site of Si119.", "With the defect in charge +1, a neighbouring C has moved into the vacant site; C100 lies 2.4 Å from its own site in the clean stack; C100 has moved onto the site of Si119.", "An unpaired electron splits the lines of the atoms that it lies on, and the values are of the mean.", "No value is given where it wasn't run, as r²SCAN's hole had drawn electrons into an empty level. That is so in HSE06 for C100 in charge +2.", "No value is given where the hole pulls an empty level under the filled ones, and draws electrons into it, which sudden photoemission need not do. That is so in r²SCAN and PBEsol for C100 in charge +2, and in PBEsol for C100 in charge +1."], "conventions": "A shift is positive where the binding energy is higher, and counts from a layer's mean line in the clean stack: C 1s and Si 2p from that of the 4H-SiC. A mean line is that of the layer's regular inner atoms, with their mean initial state and the mean screening of up to three of them. A shift's initial-state part is that of the core's Kohn–Sham level in the ground state, and its final-state part is the rest, which comes from how the hole is screened. Each binding energy is calculated as a difference from the same line in a gas, and put on an absolute scale by the measured C 1s at 290.91 eV in CH₄ (as given in Huang, J. Chem. Theory Comput., 20, 7990, 2024) and Si 2p at 107.3 eV in SiH₄ (as given in Ozaki, arXiv:1607.05544, 2016). A shift uses no measured value. The valence edge of 4H-SiC is its bulk's, at the layer's middle in the clean stack, in each functional's own bands, and a crystal's includes spin–orbit coupling. Its distance from this cell's last filled level is our DFT code's, with r²SCAN's for PBEsol. A measurement from the Fermi level is higher by that level's height over the edge. An IAO charge is an atom's charge in our DFT code's intrinsic atomic orbitals, in HSE06, without the hole. Atoms keep their numbers in the clean stack. A depth counts from the plane that divides two layers, which an interface's own atoms can lie on either side of. Interface 1 is the Si face, (0001), of 4H-SiC under SiO₂. Interface 2 is the C face, (000-1), of 4H-SiC under SiO₂. Added atoms follow the last. A change is an atom's binding energy with the defect, less its own in the clean stack. Places in Å count from the defect's centre, with z across the layers. A size check is what a cell of twice the area, relaxed again, would add to a line's initial-state part, going by the potential at that atom in our DFT code's HSE06. The values don't include it.", "mean_lines_of_the_clean_stack": [{"line": "Si 2p", "layer": "4H-SiC", "inner_atoms": 60, "of_which_a_hole_counts_in_the_mean": 1, "shift_eV": "the zero", "Si 2p binding energy from the valence edge of 4H-SiC, eV": {"HSE06": 99.22, "r²SCAN": 99.57, "PBEsol": 99.78}, "standard_deviation_of_their_initial_state_shifts_in_PBEsol_eV": 0.14, "slope_of_the_layer's_initial_state_shifts_along_z_in_PBEsol_eV_per_nm": -0.16, "part of the line that is screening by the other layers, in the continuum model, eV": 0.04}, {"line": "C 1s", "layer": "4H-SiC", "inner_atoms": 60, "of_which_a_hole_counts_in_the_mean": 1, "shift_eV": "the zero", "C 1s binding energy from the valence edge of 4H-SiC, eV": {"HSE06": 281.51, "r²SCAN": 281.81, "PBEsol": 282.26}, "standard_deviation_of_their_initial_state_shifts_in_PBEsol_eV": 0.1, "slope_of_the_layer's_initial_state_shifts_along_z_in_PBEsol_eV_per_nm": -0.16, "part of the line that is screening by the other layers, in the continuum model, eV": 0.04}, {"line": "Si 2p", "layer": "amorphous SiO₂", "inner_atoms": 13, "of_which_a_hole_counts_in_the_mean": 3, "shift_eV": {"HSE06": 2.51, "r²SCAN": 2.57, "PBEsol": 2.38}, "Si 2p binding energy from the valence edge of 4H-SiC, eV": {"HSE06": 101.73, "r²SCAN": 102.15, "PBEsol": 102.16}, "standard_deviation_of_their_initial_state_shifts_in_PBEsol_eV": 0.21, "slope_of_the_layer's_initial_state_shifts_along_z_in_PBEsol_eV_per_nm": 0.25, "part of the line that is screening by the other layers, in the continuum model, eV": -0.19}], "the_same_atoms_in_the_clean_stack": [{"atom": "C100", "place": "6.4 Å into the 4H-SiC from interface 1", "bonds_angstrom": {"Si85": 1.876, "Si119": 1.899, "Si114": 1.902, "Si118": 1.908}, "iao_charge": -1.06, "C 1s shift, eV": {"HSE06": 0.0, "r²SCAN": 0.0, "PBEsol": 0.0}, "parts_of_PBEsol's_shift_eV": {"initial_state": 0.04, "final_state": -0.04}}, {"atom": "Si145", "place": "3.6 Å into the 4H-SiC from interface 1", "bonds_angstrom": {"C160": 1.723, "C133": 1.866, "C134": 1.866, "C129": 1.866}, "iao_charge": 1.11, "Si 2p shift, eV": {"HSE06": -0.81, "r²SCAN": -0.79, "PBEsol": -0.77}, "parts_of_PBEsol's_shift_eV": {"initial_state": -0.86, "final_state": 0.09}}, {"atom": "C103", "place": "6.4 Å into the 4H-SiC from interface 1", "bonds_angstrom": {"Si88": 1.874, "Si119": 1.876, "Si115": 1.886, "Si120": 1.889}, "iao_charge": -1.06, "C 1s shift, eV": {"HSE06": -0.04, "r²SCAN": -0.04, "PBEsol": -0.04}, "parts_of_PBEsol's_shift_eV": {"initial_state": -0.03, "final_state": -0.01}}], "with_the_defect": [{"charge": "+2", "net_spin_moment_mu_B": 0, "Fermi levels at which our DFT code's HSE06 has it lowest of the charges that stayed at the defect, in eV over the valence edge of 4H-SiC where that layer comes nearest, in a gap of 3.13 eV": [0.0, 1.34], "place": "5.8 Å into the 4H-SiC from interface 1", "new_bonds_angstrom": {"C93–C100": 1.51, "C100–C103": 1.51, "C100–C134": 1.49}, "broken_bonds_angstrom": {"Si85–C100": 3.52, "C100–Si114": 3.67, "C100–Si118": 3.67}, "atoms_with_a_hole": [{"atom": "C100", "which": "0.5 Å from the defect's centre", "place": "5.7 Å into the 4H-SiC from interface 1", "bonds_angstrom": {"C134": 1.488, "C93": 1.509, "C103": 1.511}, "bond_angles_degrees": [118, 118, 123], "iao_charge": 0.18, "size_check_eV": -0.02}, {"atom": "Si145", "which": "2.8 Å from the defect's centre", "place": "3.7 Å into the 4H-SiC from interface 1", "bonds_angstrom": {"C160": 1.731, "C129": 1.862, "C133": 1.867, "C134": 1.948}, "iao_charge": 1.09, "Si 2p shift, eV": {"HSE06": 0.38, "r²SCAN": 0.35, "PBEsol": 0.29}, "parts_of_PBEsol's_shift_eV": {"initial_state": 0.37, "final_state": -0.08}, "change_eV": {"HSE06": 1.19, "r²SCAN": 1.14, "PBEsol": 1.07}, "parts_of_PBEsol's_change_eV": {"initial_state": 1.24, "final_state": -0.17}, "size_check_eV": 0.03}, {"atom": "C103", "which": "1.6 Å from the defect's centre", "place": "6.3 Å into the 4H-SiC from interface 1", "bonds_angstrom": {"C100": 1.511, "Si88": 1.942, "Si120": 1.976, "Si115": 1.979}, "iao_charge": -0.72, "C 1s shift, eV": {"HSE06": 1.83, "r²SCAN": 1.78, "PBEsol": 1.64}, "parts_of_PBEsol's_shift_eV": {"initial_state": 1.82, "final_state": -0.18}, "change_eV": {"HSE06": 1.87, "r²SCAN": 1.82, "PBEsol": 1.68}, "parts_of_PBEsol's_change_eV": {"initial_state": 1.86, "final_state": -0.18}, "size_check_eV": -0.01}], "near_atoms_angstrom": {"C100": [0.12, 0.47, 0.16], "C134": [0.03, 0.12, 1.6], "C103": [-1.09, 1.1, -0.49], "C93": [1.49, 0.47, -0.48], "Si145": [-0.41, -1.7, 2.14], "Si78": [1.65, 0.46, -2.41], "Si88": [-1.25, 1.18, -2.43], "Si115": [-2.93, 0.69, 0.1], "Si108": [2.92, -0.75, 0.12], "Si120": [-0.83, 2.97, 0.1], "Si85": [-0.47, -1.82, -2.44], "Si148": [-1.29, 1.23, 2.53], "Si109": [2.13, 2.24, 0.1], "Si138": [1.71, 0.48, 2.54], "Si114": [-2.26, -2.32, -0.03], "Si118": [0.93, -3.11, 0.01], "C73": [1.24, -1.29, -2.99]}, "PBEsol's initial-state changes of the near atoms' lines, with no hole, eV": {"C100 1s": 3.96, "C134 1s": 1.93, "C103 1s": 1.86, "C93 1s": 1.85, "Si145 2p": 1.24, "Si78 2p": 0.79, "Si88 2p": 0.79, "Si115 2p": 0.92, "Si108 2p": 0.96, "Si120 2p": 0.9, "Si85 2p": 1.19, "Si148 2p": 0.82, "Si109 2p": 0.9, "Si138 2p": 0.83, "Si114 2p": 1.18, "Si118 2p": 1.16, "C73 1s": 0.98}}, {"charge": "+1", "net_spin_moment_mu_B": 1, "hirshfeld_spins_in_dft's_HSE06": {"C100": 0.47}, "Fermi levels at which our DFT code's HSE06 has it lowest of the charges that stayed at the defect, in eV over the valence edge of 4H-SiC where that layer comes nearest, in a gap of 3.13 eV": [1.35, 1.97], "place": "5.8 Å into the 4H-SiC from interface 1", "new_bonds_angstrom": {"C93–C100": 1.56, "C100–C103": 1.56, "C100–C134": 1.52}, "broken_bonds_angstrom": {"Si85–C100": 3.48, "C100–Si114": 3.65, "C100–Si118": 3.67}, "atoms_with_a_hole": [{"atom": "C100", "which": "0.5 Å from the defect's centre", "place": "5.7 Å into the 4H-SiC from interface 1", "bonds_angstrom": {"C134": 1.523, "C93": 1.555, "C103": 1.559}, "bond_angles_degrees": [117, 117, 123], "iao_charge": -0.04, "C 1s shift, eV": {"HSE06": 2.43, "r²SCAN": 2.38}, "change_eV": {"HSE06": 2.42, "r²SCAN": 2.38}, "size_check_eV": -0.01}, {"atom": "Si145", "which": "2.8 Å from the defect's centre", "place": "3.7 Å into the 4H-SiC from interface 1", "bonds_angstrom": {"C160": 1.738, "C129": 1.87, "C133": 1.877, "C134": 1.902}, "iao_charge": 1.06, "Si 2p shift, eV": {"HSE06": -0.28, "r²SCAN": -0.29, "PBEsol": -0.29}, "parts_of_PBEsol's_shift_eV": {"initial_state": -0.25, "final_state": -0.04}, "change_eV": {"HSE06": 0.53, "r²SCAN": 0.5, "PBEsol": 0.48}, "parts_of_PBEsol's_change_eV": {"initial_state": 0.62, "final_state": -0.14}, "size_check_eV": 0.02}, {"atom": "C103", "which": "1.7 Å from the defect's centre", "place": "6.3 Å into the 4H-SiC from interface 1", "bonds_angstrom": {"C100": 1.559, "Si120": 1.908, "Si88": 1.908, "Si115": 1.942}, "iao_charge": -0.76, "C 1s shift, eV": {"HSE06": 1.04, "r²SCAN": 1.03, "PBEsol": 0.99}, "parts_of_PBEsol's_shift_eV": {"initial_state": 1.05, "final_state": -0.06}, "change_eV": {"HSE06": 1.08, "r²SCAN": 1.07, "PBEsol": 1.02}, "parts_of_PBEsol's_change_eV": {"initial_state": 1.08, "final_state": -0.06}, "size_check_eV": -0.02}], "near_atoms_angstrom": {"C100": [0.12, 0.46, 0.14], "C134": [0.03, 0.09, 1.62], "C103": [-1.12, 1.15, -0.5], "C93": [1.54, 0.5, -0.49], "Si145": [-0.41, -1.69, 2.14], "Si78": [1.66, 0.46, -2.39], "Si88": [-1.26, 1.18, -2.4], "Si115": [-2.92, 0.7, 0.08], "Si108": [2.91, -0.74, 0.11], "Si85": [-0.48, -1.83, -2.4], "Si120": [-0.84, 2.94, 0.09], "Si148": [-1.26, 1.21, 2.52], "Si109": [2.13, 2.22, 0.09], "Si138": [1.68, 0.48, 2.53], "Si114": [-2.24, -2.31, -0.04], "Si118": [0.94, -3.11, 0.02], "C73": [1.23, -1.29, -2.98]}, "PBEsol's initial-state changes of the near atoms' lines, with no hole, eV": {"C100 1s": 2.37, "C134 1s": 1.22, "C103 1s": 1.08, "C93 1s": 1.07, "Si145 2p": 0.62, "Si78 2p": 0.35, "Si88 2p": 0.35, "Si115 2p": 0.45, "Si108 2p": 0.49, "Si85 2p": 0.86, "Si120 2p": 0.25, "Si148 2p": 0.35, "Si109 2p": 0.25, "Si138 2p": 0.35, "Si114 2p": 0.79, "Si118 2p": 0.85, "C73 1s": 0.64}}, {"charge": "−2", "net_spin_moment_mu_B": 0, "Fermi levels at which our DFT code's HSE06 has it lowest of the charges that stayed at the defect, in eV over the valence edge of 4H-SiC where that layer comes nearest, in a gap of 3.13 eV": [2.4, 3.13], "place": "5.8 Å into the 4H-SiC from interface 1", "new_bonds_angstrom": {"C100–Si145": 1.93, "C134–C160": 1.6}, "atoms_with_a_hole": [{"atom": "C100", "which": "2.1 Å from the defect's centre", "place": "6.3 Å into the 4H-SiC from interface 1", "bonds_angstrom": {"Si114": 1.858, "Si118": 1.86, "Si85": 1.88, "Si145": 1.929}, "iao_charge": -1.12, "C 1s shift, eV": {"HSE06": -1.29, "r²SCAN": -1.26, "PBEsol": -1.17}, "parts_of_PBEsol's_shift_eV": {"initial_state": -1.06, "final_state": -0.11}, "change_eV": {"HSE06": -1.3, "r²SCAN": -1.26, "PBEsol": -1.18}, "parts_of_PBEsol's_change_eV": {"initial_state": -1.11, "final_state": -0.07}, "size_check_eV": 0.01}, {"atom": "Si145", "which": "2.3 Å from the defect's centre", "place": "4.4 Å into the 4H-SiC from interface 1", "bonds_angstrom": {"C134": 1.783, "C129": 1.892, "C133": 1.897, "C100": 1.929}, "iao_charge": 1.16, "Si 2p shift, eV": {"HSE06": -0.8, "r²SCAN": -0.78, "PBEsol": -0.76}, "parts_of_PBEsol's_shift_eV": {"initial_state": -0.74, "final_state": -0.02}, "change_eV": {"HSE06": 0.01, "r²SCAN": 0.0, "PBEsol": 0.01}, "parts_of_PBEsol's_change_eV": {"initial_state": 0.13, "final_state": -0.12}, "size_check_eV": 0.0}, {"atom": "C103", "which": "1.9 Å from the defect's centre", "place": "6.4 Å into the 4H-SiC from interface 1", "bonds_angstrom": {"Si115": 1.777, "Si120": 1.785, "Si88": 1.79}, "bond_angles_degrees": [111, 112, 113], "iao_charge": -1.19, "C 1s shift, eV": {"HSE06": -2.7, "r²SCAN": -2.65, "PBEsol": -2.47}, "parts_of_PBEsol's_shift_eV": {"initial_state": -2.29, "final_state": -0.18}, "change_eV": {"HSE06": -2.66, "r²SCAN": -2.61, "PBEsol": -2.43}, "parts_of_PBEsol's_change_eV": {"initial_state": -2.25, "final_state": -0.18}, "size_check_eV": 0.0}], "near_atoms_angstrom": {"C93": [1.79, 0.42, -0.54], "C103": [-1.38, 1.22, -0.55], "C100": [-0.48, -2.0, -0.43], "Si145": [-0.42, -1.74, 1.48], "C134": [-0.07, -0.29, 2.46], "Si78": [1.69, 0.41, -2.33], "Si88": [-1.3, 1.16, -2.34], "Si85": [-0.44, -1.77, -2.29], "Si109": [2.09, 2.07, 0.08], "Si120": [-0.89, 2.82, 0.07], "Si108": [2.94, -0.78, 0.08], "Si115": [-2.97, 0.7, 0.05], "Si148": [-1.3, 1.15, 2.6], "Si138": [1.68, 0.41, 2.62], "Si114": [-2.26, -2.37, -0.04], "Si118": [0.91, -3.16, -0.03], "C74": [0.41, 1.64, -3.02]}, "PBEsol's initial-state changes of the near atoms' lines, with no hole, eV": {"C93 1s": -2.25, "C103 1s": -2.25, "C100 1s": -1.11, "Si145 2p": 0.13, "C134 1s": -0.09, "Si78 2p": -1.15, "Si88 2p": -1.17, "Si85 2p": -0.53, "Si109 2p": -1.28, "Si120 2p": -1.22, "Si108 2p": -1.2, "Si115 2p": -1.2, "Si148 2p": -0.64, "Si138 2p": -0.66, "Si114 2p": -0.86, "Si118 2p": -0.82, "C74 1s": -0.89}}], "agreement_of_the_functionals_on_the_changes": {"margin": 0.1, "all methods": {"on_each_atom's_sign": {"agree": 7, "disagree": 0, "too_close_to_tell": 1}, "on_each_pair's_order": {"agree": 27, "disagree": 0, "too_close_to_tell": 1}}, "r²SCAN against HSE06": {"on_each_atom's_sign": {"agree": 7, "disagree": 0, "too_close_to_tell": 1}, "on_each_pair's_order": {"agree": 27, "disagree": 0, "too_close_to_tell": 1}, "mean_difference": -0.0125, "mean_absolute_difference_as_percent_of_the_mean_size": 2.5, "mean_absolute_difference_in_changes_between_atoms_as_percent_of_their_mean_size": 2.3}, "PBEsol against HSE06": {"on_each_atom's_sign": {"agree": 6, "disagree": 0, "too_close_to_tell": 1}, "on_each_pair's_order": {"agree": 20, "disagree": 0, "too_close_to_tell": 1}, "mean_difference": -0.01, "mean_absolute_difference_as_percent_of_the_mean_size": 8.9, "mean_absolute_difference_in_changes_between_atoms_as_percent_of_their_mean_size": 9.2}}, "median minutes for one hole on 32 CPUs, with each functional starting from the last one's orbitals": {"PBEsol": 3.3, "r²SCAN": 3.7, "HSE06": 18.3}, "run_times": ["single points of the ground state in VASP, in PBEsol, then r²SCAN, then HSE06, 4 runs (281 to 282 atoms): 1,246 to 4,000 s each on 32 vCPUs (AMD EPYC, Intel Xeon).", "single points with a core hole in VASP, in PBEsol, then r²SCAN, then HSE06, 16 runs (281 to 282 atoms): 1,080 to 3,505 s each on 32 vCPUs (AMD EPYC, Intel Xeon).", "single points with a core hole in VASP, in PBEsol, then r²SCAN, 2 runs (281 atoms): 677 to 980 s each on 32 vCPUs (AMD EPYC, Intel Xeon)."]}